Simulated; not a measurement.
{"formula": "NaFeO2", "space_group": "R-3m", "property": "surface energy and band edges", "of": {"face": "(1 0 -1 7)", "termination": "half a plane of Na, with O at 0.62 Å beneath it as cut"}, "method": {"name": "r²SCAN+U (U = 2.5 eV on Fe) on a slab, with HSE06 for the band edges that are marked so", "program": "dft", "known_error": "Magnets with a gap are untested, and on ten faces of other crystals ionisation energies were on average 0.8 eV too low in r²SCAN and 0.4 eV off in HSE06, and up to 1.7 and 1.1 too low. No slab in those tests had a U."}, "notes": ["The slab was started in the crystal's magnetic order, and no other was tried at the face.", "The band edges are the crystal's own, and leave out the face's states in the gap.", "The moments are sizes, for each element's outermost atoms, however deep those lie. Each is within a sphere whose radius is about 0.4 of its atom's shortest bond, so a change in that bond at the face changes the value by that alone.", "The cut leaves half of one plane on each side, and a face that ends in a whole plane can have very different values.", "The cut breaks 20.3 Na–O (2.36 Å) and 8.1 Fe–O (2.06 Å) bonds per nm², for the two new faces together.", "With a U, the d or f electrons at a face may have several states, and no other was sought.", "The slab is bare and stoichiometric. A learned potential (PET-OMat) chose its cut and starting positions, from which r²SCAN+U relaxed it, with its middle held. A reconstruction may have been missed.", "The remaining notes are on the crystal's structure and ground state.", "In our tests on oxides, the gap in r²SCAN with a U missed measured ones by 0.5 eV on average, and was about as often too wide as too narrow.", "r²SCAN+U can choose the wrong magnetic order, or give one to a crystal that really has none."], "structure": {"cell": {"a": 3.029, "c": 16.04}, "sites": [["Na", "3a", 0, 0, 0], ["Fe", "3b", 0, 0, 0.5], ["O", "6c", 0, 0, 0.2344]], "relaxed_in": "r²SCAN+U (U = 2.5 eV on Fe)", "starting_structure": "a calculated one from the Materials Project", "slab": {"atoms": 144, "thickness_A": 15.5, "surface_cell": {"a": 6.06, "b": 16.25, "gamma": 90.0}}}, "values": {"surface_energy_J_per_m2": 0.95, "ionisation_energy_eV": 4.04, "electron_affinity_eV": 2.1, "ionisation_energy_hse06_eV": 4.75, "electron_affinity_hse06_eV": 1.86, "gap_at_face_eV": 1.3, "filled_surface_states_above_valence_top_eV": 0.64, "tensile_surface_stress_averaged_over_directions_N_per_m": 1.2, "outer_atoms_move_out_from_slab_middle_A": {"Na": 0.07}, "moment_within_spheres_of_topmost_atoms_μB": {"O": 0.33, "Fe": 3.9}, "their_moment_within_spheres_in_the_crystal_μB": {"O": 0.32, "Fe": 4.03}}, "ground_state": {"method": "r²SCAN+U", "program": "dft", "energy_above_hull_meV_per_atom": 0, "magnetic_order": "antiferromagnetic"}, "run_times": {"this_property": ["The learned potential PET-OMat, first guess at the structure, which DFT may not use (8 atoms): 12 s on 4 vCPUs (AMD EPYC).", "The learned potential PET-OMat, screening and relaxations of candidate slabs, 3 runs (at most 96 atoms): from 60 s (1 face) to 3.2 min (12 faces) on 16 vCPUs (AMD EPYC), summing to 5.7 min.", "r²SCAN+U relaxation in a fixed cell, 6 runs (spin-polarised, cell with vacuum): from 30 s (64 atoms, 6 k-points, 4 steps) to 1.9 min (144 atoms, 3 k-points, 4 steps) on 16 vCPUs, summing to 7.2 min.", "r²SCAN+U single point, 9 runs (spin-polarised): from 9 s (16 atoms, 112 k-points) to 3.7 min (144 atoms, 8 k-points, cell with vacuum) on 16 vCPUs, summing to 12 min.", "r²SCAN+U single point, 3 runs (spin-polarised): from 29 s (16 atoms, 80 k-points) to 54 s (40 atoms, 4 k-points, cell with vacuum) on 4 vCPUs (Intel Xeon), summing to 1.9 min.", "r²SCAN+U single point with band energies, 3 runs (spin-polarised, cell with vacuum): from 3.3 min (96 atoms, 8 k-points, bands at 17 k-points) to 7.7 min (144 atoms, 8 k-points, bands at 17 k-points) on 16 vCPUs (Intel Xeon), summing to 14 min.", "r²SCAN+U single point with band energies (8 atoms, 100 k-points, bands at 1 k-point, spin-polarised): 5 s on 4 vCPUs (Intel Xeon).", "HSE06 single point with band energies (8 atoms, 100 k-points, bands at 3 k-points, spin-polarised): 13 s on 16 vCPUs (Intel Xeon).", "HSE06 single point, 3 runs (spin-polarised, cell with vacuum): from 85 s (40 atoms, 4 k-points) to 5.2 min (96 atoms, 2 k-points) on 16 vCPUs (Intel Xeon), summing to 10 min.", "Together these used 13 vCPU-hours.", "These runs were for 3 cuts of its faces together."]}}